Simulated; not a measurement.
{"material": "amorphous Nb₆₈Ti₃₂ oxide", "nominal_atomic_percent": {"Nb": 20.36, "O": 70.06, "Ti": 9.58}, "how_its_cells_were_made": "The learned potential PET-MAD-S 1.6 cooled 6 melts of about 98 atoms (starting temperature 3400 to 3800 K) at 74 to 84 K/ps, with its pressure corrected to DFT's, to 45% of their starting temperature, and then to 300 K in a few ps. VASP, in r²SCAN+rVV10 without spin, then relaxed each glass's atoms and volume at 0 K. Springs kept the hot anions from pairing. So fast a quench leaves more disorder than a real glass has, and the composition may really crystallise or unmix.", "cell": "Number 6 of 6. One cell's values scatter about the glass's.", "atoms_in_the_cell": {"Nb": 20, "O": 70, "Ti": 10}, "structure": {"method": "A learned potential's quench, last relaxed in r²SCAN+rVV10 by our DFT code.", "cubic_cell_side_angstrom": 11.117, "positions_angstrom": {"Nb": [[2.2, 5.06, 0.92], [7.52, 10.13, 2.51], [7.89, 0.07, 10.03], [1.02, 7.18, 10.19], [7.13, 3.82, 10.58], [10.94, 4.97, 6.16], [4.53, 6.37, 9.53], [2.08, 0.03, 0.8], [3.67, 3.31, 3.79], [6.59, 7.34, 1.42], [6.66, 4.37, 2.75], [3.78, 9.74, 7.38], [7.53, 5.58, 7.7], [4.86, 4.62, 6.25], [9.27, 2.31, 7.99], [5.14, 9.55, 10.34], [6.62, 8.34, 5.57], [0.43, 10.46, 8.7], [10.25, 5.63, 3.16], [4.79, 11.1, 4.08]], "O": [[9.08, 5.52, 6.8], [9.45, 9.88, 2.7], [10.39, 6.54, 4.85], [4.03, 10.74, 5.79], [4.08, 5.5, 7.79], [2.87, 8.26, 6.73], [8.29, 1.0, 3.22], [5.15, 7.91, 4.53], [1.1, 0.4, 10.48], [8.49, 2.12, 10.63], [6.32, 9.34, 1.14], [1.63, 4.77, 6.48], [2.56, 7.53, 3.48], [10.59, 7.36, 2.38], [6.42, 3.98, 6.96], [7.61, 3.56, 4.15], [6.18, 6.18, 2.97], [7.53, 8.22, 2.88], [3.73, 1.45, 3.54], [5.22, 4.61, 4.3], [3.78, 5.37, 10.89], [3.55, 9.65, 0.33], [7.76, 1.01, 8.47], [6.15, 5.31, 9.36], [4.54, 7.5, 1.92], [8.8, 1.91, 6.26], [1.97, 7.19, 0.76], [3.55, 6.05, 5.46], [6.6, 10.1, 4.29], [5.64, 2.87, 10.52], [3.65, 1.14, 0.71], [7.91, 7.19, 8.59], [2.03, 10.64, 7.81], [6.02, 1.44, 4.96], [7.05, 9.46, 9.67], [6.39, 6.45, 6.36], [1.0, 5.22, 10.62], [10.53, 3.61, 7.47], [1.22, 0.99, 2.17], [8.22, 3.94, 8.88], [5.53, 7.54, 10.78], [8.56, 8.38, 5.78], [3.81, 3.17, 5.74], [8.35, 0.02, 0.89], [1.31, 9.56, 1.78], [8.17, 7.58, 0.33], [0.6, 4.88, 2.17], [1.09, 9.04, 9.84], [10.31, 7.21, 9.88], [1.82, 3.17, 3.87], [9.47, 10.0, 9.81], [4.45, 10.66, 8.95], [5.93, 0.46, 2.31], [10.22, 2.66, 1.86], [5.81, 9.24, 6.89], [0.11, 9.09, 4.7], [0.45, 6.87, 6.94], [8.61, 5.21, 2.53], [10.56, 4.14, 4.51], [6.75, 5.25, 0.77], [2.37, 6.7, 8.93], [10.54, 1.04, 8.47], [4.4, 8.27, 8.88], [3.78, 9.96, 3.01], [5.11, 3.18, 2.27], [3.32, 5.05, 2.68], [7.34, 2.96, 1.4], [2.12, 3.19, 1.05], [10.69, 9.38, 7.45], [6.03, 0.32, 10.78]], "Ti": [[8.72, 8.2, 9.87], [8.75, 1.77, 1.47], [4.14, 6.56, 3.72], [7.68, 1.86, 4.75], [3.03, 8.49, 2.04], [5.33, 1.59, 0.98], [10.98, 9.03, 2.9], [0.88, 2.78, 2.35], [10.38, 8.2, 6.0], [2.35, 6.47, 6.99]]}}, "density": {"method": "The volume that VASP's r²SCAN+rVV10 gave after the learned potential's quench.", "known_error": "It was 4% from the measured density (root mean square) in 45 oxide glasses and dense films.", "g_per_cm3": 4.18}, "thermal_conductivity": {"method": "Calculated by the harmonic theory of Allen and Feldman, in r²SCAN+rVV10 without spin, by our plane-wave PAW DFT code. That relaxed the cell's atoms again at its volume, to 0.003 eV/Å, and found its force constants by perturbation theory, at 500 eV and Γ. They were interpolated to 4×4×4 wavevectors, with the long-ranged forces of the Born charges. A mode's diffusivity sums its couplings to the others by the heat flux, and we gave that sum's delta function a Gaussian's standard deviation of 1.1 meV, which is four spacings of the lower half of the modes. The modes have Bose–Einstein statistics, and the structure is frozen at every temperature. Anharmonicity, the long free paths of sound waves, any electrons' heat and a film's interfaces are left out.", "known_error": "It usually reads low, and it failed its check on films. For about 55 bulk oxide glasses at room temperature, it gave a median 0.8 of the measured value, and 0.65 to 1.1 for eight in ten. About a quarter of those were measured as diffusivities, which we multiplied by our own heat capacities. For 19 oxide and nitride films the median was 0.8 too, but that range was 0.5 to 1.6, and it predicted the changes between one laboratory's films no better than assuming none. In–Zn and In–Ga–Zn oxides read 0.45 to 0.75, and no oxide of Hf or Zr could be checked. Other temperatures are nearly unchecked, and the cold values can be much lower still, as Si₃N₄'s was at 100 K.", "at_300_k_w_per_m_k": 0.868, "along_x_y_and_z_at_300_k_w_per_m_k": [0.864, 0.88, 0.861], "by_temperature_w_per_m_k": {"100 K": 0.421, "150 K": 0.595, "200 K": 0.718, "250 K": 0.805, "300 K": 0.868, "400 K": 0.949, "500 K": 0.995, "600 K": 1.02}}, "dielectric_response": {"method": "Perturbation theory in r²SCAN+rVV10 by our DFT code, on a shifted 2×2×2 mesh, with the ions' part from the harmonic modes at Γ. One soft mode can dominate that part in a cell.", "known_error": "These weren't themselves checked against measurements. In 356 oxide cells both constants were a median 2% above those of a method in VASP, whose static constant erred by about 25% against measured oxides. That one was 1.6 to 1.8 times too high for five of nine films with much La or Zr, and only 0.4 to 0.6 of the four highest measured constants, those of Nb₂O₅, SrTa₂O₆, LaLuO₃ and a bismuth borate.", "electronic_dielectric_constant": 4.82, "static_dielectric_constant": 25.5, "mean_born_charges_e": {"Nb": 6.43, "O": -2.59, "Ti": 5.28}}, "run_times": ["r²SCAN+rVV10 relaxation, perturbation theory with a field and Allen–Feldman sums in our DFT code (100 atoms): 541 s on 16 vCPUs (AMD EPYC)."]}